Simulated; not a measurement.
{"formula": "Ti2TaW", "space_group": "Imma", "property": "orbital make-up of the electronic states", "method": {"name": "r²SCAN, with Löwdin's projections of the states", "program": "our DFT code", "known_error": "In our tests on 61 crystals, our DFT code and VASP agreed within 0.05 eV on a centre and 1 point on a share nine times in ten, but another choice of orbitals often changes a share by 10 to 60% of itself, and typically moves a centre by 0.1 eV, or by 0.3 for an early metal's d and 0.7 for a metal's p."}, "notes": ["Our DFT code projects the states on free atoms' orbitals, made orthogonal by Löwdin's method, and our own script averages over energy, so counts and shares are approximate.", "A shell's centre is the mean energy of the middle 80% of its filled states, over all its element's atoms, and its marks are the means around their 10% and 90% points. Its count includes its share of the bonds, so a formally empty shell has one too.", "Energies are from the Fermi level, and states are counted down to −17 eV. A shell may have gaps between its marks, so its centre is a mean and needn't be a level. Weight in a distant band can pull a mark far out, and the centre too.", "Densities of states are of both spins, and are converged to about 5%, except beside narrow peaks and in dips. Those at the Fermi level are averaged over about 0.1 eV, so beside a steep edge they take in its tail.", "The rest of the states lies in shells that aren't named, such as most elements' outer s, or in no orbital, as between the atoms. Most metals' empty p shells aren't projected on, so their neighbours' counts and shares take in part of that weight.", "These states are calculated without spin–orbit coupling, which would split Ta 5d and W 5d.", "The remaining notes are on the crystal's structure and ground state.", "r²SCAN can give a metal moments that are too large, or that the real one lacks, and can choose the wrong order."], "caution": "The crystal's structure or ground state is in some doubt; see the notes after the results.", "structure": {"cell": {"a": 4.541, "b": 4.594, "c": 13.061}, "sites": [["Ti", "4e", 0, 0.25, 0.1799], ["Ti", "4e", 0, 0.25, 0.6825], ["Ta", "4e", 0, 0.25, 0.9412], ["W", "4e", 0, 0.25, 0.4412]], "relaxed_in": "r²SCAN", "starting_structure": "a calculated one from the Alexandria database"}, "values": {"filled_shells": {"Ti 3d": {"electrons_per_atom": 2.9, "centre_eV": -1.26, "lower_mark_eV": -3.1, "upper_mark_eV": -0.2}, "Ta 5d": {"electrons_per_atom": 4.2, "centre_eV": -1.9, "lower_mark_eV": -3.9, "upper_mark_eV": -0.4}, "W 5d": {"electrons_per_atom": 5.1, "centre_eV": -2.02, "lower_mark_eV": -3.8, "upper_mark_eV": -0.6}}, "states_at_the_fermi_level_per_eV_per_atom": 1.29, "mean_states_per_eV_per_atom_in_ranges_from_the_fermi_level": {"−1.5 to 0 eV": 1.41, "−0.3 to 0 eV": 1.41, "0 to 0.3 eV": 1.15, "0 to 1.5 eV": 0.82}, "shares_at_the_fermi_level_percent": {"Ti 3d": 51, "Ta 5d": 20, "W 5d": 14, "the rest": 16}, "states_at_the_fermi_level_per_eV_per_atom_of_its_element": {"Ti 3d": 1.3, "Ta 5d": 1.02, "W 5d": 0.72}}, "ground_state": {"method": "r²SCAN", "program": "our DFT code", "energy_above_hull_meV_per_atom": 106, "magnetic_order": "ferromagnetic", "kind_of_order_is_decided_in_this_method": false}, "notes_on_the_results": {"notes": ["Within 1.5 eV of the Fermi level the density of states, per eV and atom and averaged over about 0.1 eV, is highest (1.75) at −1.05 eV. It stays above half of that from −1.78 to +0.68 eV, which reaches beyond those 1.5 eV. Within 1.5 eV of the Fermi level it is lowest (0.43) at +1.20 eV.", "The remaining notes are on the crystal's structure and ground state.", "The crystal's relaxation began in space group C2/m with 8 atoms in the primitive cell, and ended within 0.03 Å of the higher symmetry of space group Imma.", "The magnetic order is undecided, since the lowest states are too close to rank with confidence."]}, "run_times": {"this_property": ["Our DFT code, r²SCAN single point with density of states (8 atoms, 8×8×8 k-mesh, 15×15×15 k-mesh for the density of states, spin-polarised): 30 s on 16 vCPUs (AMD EPYC)."]}}